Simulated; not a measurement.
{"formula": "Rh2VGa", "space_group": "Pmmn", "property": "magnetic ground state among collinear orders", "method": {"name": "r²SCAN", "program": "dft", "known_error": "On metals of V to Ni other than oxides and halides in our tests, it told rightly whether a magnet has a net moment or is an antiferromagnet in 82 of 96, made strong magnets' net moments 14% too large on average, and gave moments to 13 of 22 that have no magnetic order. Its competing phases and elements may have used any of our builds. Put on one zero, their energies agreed within 0.13 meV per atom in nine of ten, but about one magnetic run in fifty ended in another state."}, "caution": "Some of these results are doubtful; see the notes after them.", "structure": {"origin_choice": 2, "cell": {"a": 4.39, "b": 5.516, "c": 4.476}, "sites": [["Rh", "4e", 0.25, 0.0012, 0.1949], ["V", "2a", 0.25, 0.25, 0.6733], ["Ga", "2b", 0.25, 0.75, 0.6973]], "relaxed_in": "r²SCAN", "starting_structure": "a calculated one from the Alexandria database"}, "values": {"magnetic_order": "none", "kind_of_order_is_decided_in_this_method": true, "net_moment_μB_per_formula_unit": 0.0}, "ground_state": {"method": "r²SCAN", "program": "dft", "energy_above_hull_meV_per_atom": 52}, "notes_on_the_results": {"notes": ["The crystal lies 52 meV per atom above another structure of this formula, one from OQMD in space group I4/mmm.", "No lower state came from starting with parallel or opposed spins. The first, coarse run had moments, which died in the relaxation."]}}